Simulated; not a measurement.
{"formula": "MgMnZn4", "space_group": "F-43m", "property": "magnetic moments under pressure", "method": {"name": "r²SCAN, from cells of slightly less and more volume with the shape and atoms relaxed, at 0 K", "program": "dft", "known_error": "In our tests of r²SCAN on three strongly magnetic metals, the net moment's fall with pressure was within 12% of the measured one in two of them, but three times too small in YFe₂, and in 29 crystals whose d ln m/d ln V was 1 or more, another meta-GGA found no magnetic order in half, and typically differed by a factor of two in the rest."}, "notes": ["The remaining notes are on the crystal's structure and ground state.", "r²SCAN can give a metal moments that are too large, or that the real one lacks, and can choose the wrong order."], "caution": "The crystal's structure or ground state is in some doubt; see the notes after the results.", "structure": {"cell": {"a": 7.136}, "sites": [["Mg", "4a", 0, 0, 0], ["Mn", "4c", 0.25, 0.25, 0.25], ["Zn", "16e", 0.6246, 0.6246, 0.6246]], "relaxed_in": "r²SCAN", "starting_structure": "a calculated one from the Alexandria database"}, "values": {"log_moment_slope_with_log_volume": 0.37, "hydrostatic_bulk_modulus_GPa": 84.6}, "ground_state": {"method": "r²SCAN", "program": "dft", "energy_above_hull_meV_per_atom": 14, "magnetic_order": "antiferromagnetic"}, "notes_on_the_results": {"notes": ["With 2% less and more volume (steps of 0.02 in ln V), and the shape and atoms relaxed, in the same magnetic order, the pressure changes by +1.77 and −1.61 GPa, which is a bulk modulus of 84.6 GPa.", "The integral of the spin density's size, which is 0.79 μB per atom, changes by −0.76% when squeezed and by +0.73% when stretched, so d ln m/d ln V is 0.37.", "The remaining notes are on the crystal's structure and ground state.", "In its magnetic order, a distortion strains the crystal by up to 0.4% and shifts atoms by up to 0.03 Å, which is averaged out in the structure that is given."]}, "run_times": {"this_property": ["r²SCAN relaxation in a fixed cell, 5 runs (12 atoms, 500 k-points, spin-polarised): from 19 s to 72 s (both of those: 3 steps) on 16 vCPUs, summing to 3.9 min."]}}